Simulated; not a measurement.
{"series": "Core levels after adsorption of the hydrides of Si, P, S and Cl on bare α-Al₂O₃(0001)", "what_changes": "the element", "about": "These values are gathered from the members' own records, and the series may have further members that aren't given here. A pair of members is compared in the methods that have both. The methods disagree on it if two put it in opposite orders, each by more than any stated margin, and it's otherwise too close to tell if one is within that margin. Signs are counted likewise. A percentage is null where the mean size is within the margin. Agreement between methods doesn't show that they're right.", "quantities": [{"quantity": "shift of the named atom's line from the free molecule's, in eV", "methods_and_checks": ["Plane-wave PAW DFT in VASP 6.6.1, as the difference of total energies with and without a core hole, corrected on a surface for the hole's periodic images. Each functional takes the same structure, which r²SCAN+rVV10 in our DFT code relaxed, mostly from a learned potential's proposal. Each element's binding energies are tied to one measured line, so the functionals' agreement on their size shows little, and it's their changes between members that test them. The runs have a frozen core, and on our test molecules r²SCAN's 2p shifts of Al, Si, P and S were on average 6 to 7% larger than all-electron PySCF's, by up to 0.6 eV, and some metals' were off by as large a share or more. A small shift whose initial- and final-state parts nearly cancel can be off by a larger one. A member with unlike atoms of an element gives the sort that its note names. Unless the quantity names an element, that atom can be of another element from one member to the next, as the one that binds comes first. Outside metals each face has its own zero, its vacuum level, so a change of binding energy between faces includes that of their potentials, and spectra wouldn't show it as it stands. Members can differ in their site and coverage, and their own records have the known errors."], "members": [{"member": "PH3", "note": "2p3/2 of P in PH3, bonded to 3 H, and to Al of the surface; counted from free PH3's P bonded to 3 H; its sort is unchecked against measurements", "r²SCAN": 0.72, "HSE06": 0.78, "PBEsol": 0.61}, {"member": "H2S", "note": "2p3/2 of S in H2S, bonded to 2 H, and to Al of the surface; counted from free H2S's S bonded to 2 H; its sort is unchecked against measurements", "r²SCAN": -0.2, "HSE06": -0.14, "PBEsol": -0.29}], "agreement": {"margin": 0.1, "all methods": {"on_each_member's_sign": {"agree": 2, "disagree": 0}, "on_each_pair's_order": {"agree": 1, "disagree": 0}}, "HSE06 against r²SCAN": {"on_each_member's_sign": {"agree": 2, "disagree": 0}, "on_each_pair's_order": {"agree": 1, "disagree": 0}, "mean_difference": 0.06, "mean_absolute_difference_as_percent_of_the_mean_size": 13.0, "mean_absolute_difference_in_changes_between_members_as_percent_of_their_mean_size": 0.0}, "PBEsol against r²SCAN": {"on_each_member's_sign": {"agree": 2, "disagree": 0}, "on_each_pair's_order": {"agree": 1, "disagree": 0}, "mean_difference": -0.1, "mean_absolute_difference_as_percent_of_the_mean_size": 21.7, "mean_absolute_difference_in_changes_between_members_as_percent_of_their_mean_size": 2.2}}}, {"quantity": "shift from the substrate's own line, of a surface atom that the species has changed, in eV", "methods_and_checks": ["Plane-wave PAW DFT in VASP 6.6.1, as the difference of total energies with and without a core hole, corrected on a surface for the hole's periodic images. Each functional takes the same structure, which r²SCAN+rVV10 in our DFT code relaxed, mostly from a learned potential's proposal. Each element's binding energies are tied to one measured line, so the functionals' agreement on their size shows little, and it's their changes between members that test them. The runs have a frozen core, and on our test molecules r²SCAN's 2p shifts of Al, Si, P and S were on average 6 to 7% larger than all-electron PySCF's, by up to 0.6 eV, and some metals' were off by as large a share or more. A small shift whose initial- and final-state parts nearly cancel can be off by a larger one. A member with unlike atoms of an element gives the sort that its note names. Unless the quantity names an element, that atom can be of another element from one member to the next, as the one that binds comes first. Outside metals each face has its own zero, its vacuum level, so a change of binding energy between faces includes that of their potentials, and spectra wouldn't show it as it stands. Members can differ in their site and coverage, and their own records have the known errors."], "members": [{"member": "PH3", "note": "2p3/2 of surface Al bonded to 3 O, and to P of the species; its sort is unchecked against measurements", "r²SCAN": -0.24, "HSE06": -0.18, "PBEsol": -0.11}, {"member": "H2S", "note": "2p3/2 of surface Al bonded to 3 O, and to S of the species; its sort is unchecked against measurements", "r²SCAN": -0.1, "HSE06": -0.03, "PBEsol": 0.0}], "agreement": {"margin": 0.1, "all methods": {"on_each_member's_sign": {"agree": 1, "disagree": 0, "too_close_to_tell": 1}, "on_each_pair's_order": {"agree": 1, "disagree": 0}}, "HSE06 against r²SCAN": {"on_each_member's_sign": {"agree": 1, "disagree": 0, "too_close_to_tell": 1}, "on_each_pair's_order": {"agree": 1, "disagree": 0}, "mean_difference": 0.065, "mean_absolute_difference_as_percent_of_the_mean_size": 38.2, "mean_absolute_difference_in_changes_between_members_as_percent_of_their_mean_size": 7.1}, "PBEsol against r²SCAN": {"on_each_member's_sign": {"agree": 1, "disagree": 0, "too_close_to_tell": 1}, "on_each_pair's_order": {"agree": 1, "disagree": 0}, "mean_difference": 0.115, "mean_absolute_difference_as_percent_of_the_mean_size": 67.6, "mean_absolute_difference_in_changes_between_members_as_percent_of_their_mean_size": 21.4}}}]}